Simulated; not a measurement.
{"formula": "Pt3Zn2Ga", "space_group": "P-3m1", "property": "electric field gradients and quadrupole couplings", "method": {"name": "r²SCAN", "program": "dft", "known_error": "These runs use's own PAW data, which differ from the ground state's."}, "notes": ["The gradients are for atoms at rest. Vzz is the tensor's principal value of largest size. A coupling is the size of eQVzz/h, for the isotope's tabulated quadrupole moment Q (Stone, IAEA, INDC(NDS)-0833, 2021). A site's number counts its element's sites in the structure's order.", "Spin–orbit coupling is left out, which can move the gradients at and beside Pt. In our tests it moved some heavy elements' by next to nothing, and Bi's in Bi₂Se₃ by over half."], "caution": "Some of these results are doubtful; see the notes after them.", "structure": {"cell": {"a": 4.329, "c": 5.307}, "sites": [["Pt", "1a", 0, 0, 0], ["Pt", "2d", "1/3", "2/3", 0.3449], ["Zn", "2d", "1/3", "2/3", 0.8459], ["Ga", "1b", 0, 0, 0.5]], "relaxed_in": "r²SCAN", "starting_structure": "a calculated one from the Alexandria database"}, "values": {"sites": {"Pt1": {"Vzz_1e21_V_per_m2": 3.98, "asymmetry": 0.0, "Vzz_axis": "along c (towards a neighbouring Ga)"}, "Pt2": {"Vzz_1e21_V_per_m2": -1.59, "asymmetry": 0.0, "Vzz_axis": "along c (towards a neighbouring Zn)"}, "Zn": {"Vzz_1e21_V_per_m2": -0.2, "asymmetry": 0.0, "isotope": "67Zn", "quadrupole_coupling_size_MHz": 0.6, "highest_NQR_line_MHz": 0.18}, "Ga": {"Vzz_1e21_V_per_m2": 1.03, "asymmetry": 0.0, "isotope": "69Ga", "quadrupole_coupling_size_MHz": 4.27, "highest_NQR_line_MHz": 2.13}}}, "ground_state": {"method": "r²SCAN", "program": "dft", "energy_above_hull_meV_per_atom": 86, "magnetic_order": "none"}, "notes_on_the_results": {"notes": ["At Pt2, a coarser mesh of k-points changes the gradient by 18%.", "By Löwdin's projections in the DFT code, Pt1's d orbitals hold 9.28 electrons, and dxy + dx²−y² − (dxz + dyz)/2 − dz² is +0.09, with z along the axis of Vzz; Pt2's d orbitals hold 9.22 electrons, and dxy + dx²−y² − (dxz + dyz)/2 − dz² is −0.05, with z along the axis of Vzz. These counts move charge from anions to cations, so they compare only between sites with like neighbours, and to about 0.03 electron. A positive imbalance makes Vzz more positive, but uneven p orbitals, which aren't counted, often outweigh it.", "The gradient at Pt1 and Pt2 is what is left of large parts that cancel.", "At Zn and Ga, a coarser mesh of k-points may change the gradient by up to a quarter, or by 0.04 × 10²¹ V/m² where it is small.", "We haven't compared a gradient at Pt1 and Pt2 with measurement, so the known error doesn't cover it.", "The remaining notes are on the crystal's structure and ground state.", "Another structure of this formula, one from Alexandria in space group Cmmm, lies 56 meV per atom below the crystal."]}, "run_times": {"this_property": ["r²SCAN single point with electric field gradients (6 atoms, 5,808 k-points): 54 s on 4 vCPUs (Intel Xeon).", "r²SCAN single point with electric field gradients on a coarser k-mesh as a check (6 atoms, 2,304 k-points): 20 s on 4 vCPUs (Intel Xeon).", "r²SCAN single point (6 atoms, 1,152 k-points): 10 s on 4 vCPUs (AMD EPYC).", "Together these used 5.6 vCPU-minutes."]}}